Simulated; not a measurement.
{"material": "amorphous SiO₂/largely crystalline HfO₂ with an oxide layer of 75% Sr and 25% Ge", "family": "dipole layers between amorphous silica and largely crystalline hafnia", "design": {"dopant": "Ge", "codopant": "Sr", "share": 75}, "added_cations_1e14_per_cm2": {"Ge": 1.81, "Sr": 5.44}, "method": "Learned potentials made this structure. NEP89 quenched the two films, and PET-MAD relaxed them, and then, with every mass set to 25 u, melted the middle of the stack at 5000 K, held it at 3200 K for 4.5 ps, cooled it to 1400 K in 9 ps and then to 100 K, and relaxed it. r²SCAN at 500 eV (PAW, Γ point, dipole correction) then relaxed it for up to 12 steps, towards 0.12 eV/Å. Atoms tagged 0 stayed where the potentials put them, and those tagged 2 moved as one body. The undoped stacks' and crystalline oxides' values were calculated beforehand in the DFT code, with the same PAW files. A threshold shift is the vacuum step of a blank, which is the same stack with a layer of HfO₂, less this stack's.", "check_against_measurements": "This method missed its check: for six elements, differences between mean shifts were 0.32 V off, where 0.25 was allowed and predicting no change gives 0.44. That supports a large change's direction, and not its size. The other quantities are unchecked. No measured shift was compared for Ge. Measured with Sr alone, in other stacks: the most negative of five caps of unknown dose (Kirsch et al., Applied Physics Letters, 2008), whose shifts were 0.25 to 0.6 V in size (Sivasubramani et al., VLSI Symposium 2007).", "limits": "There is no silicon channel, gate metal or fixed charge, and the layer was put at the interface by hand. The potentials have no explicit long-range electrostatics. PET-MAD's energies favour large dipoles more than r²SCAN's do, so it probably exaggerates differences between layers. The slab's free faces can set its gap. The melt's height is fixed by an assumed volume for each oxide, which the added thickness mostly repeats.", "note": "This is one small glass. Its step scatters from glass to glass by 0.6 to 1.2 V, depending on the layer, so only the mean of many is a prediction. A state's shares are as the DFT code divides it among the atoms, and another division would give other shares.", "zero_of_the_shifts": "The blank only adds HfO₂ to HfO₂, which should shift nothing, yet its vacuum step lies 0.26 ± 0.05 V from that of the stack with no layer, for an unknown cause. So the zero of these shifts is unsure by about that much, and those from the blank were mostly more negative than the measured ones.", "threshold_shift_of_all_cells_V": {"mean": -0.923, "standard_error": 0.083, "cells": 128, "mean_from_the_stack_with_no_layer": -0.659}, "r2SCAN": {"vacuum_step_hafnia_less_silica_eV": -1.13, "slab_gap_eV": 3.54, "highest_filled_state_shares": {"O": 0.94, "Si": 0.03, "Hf": 0.02, "Sr": 0.01, "Ge": 0.0}, "lowest_empty_state_shares": {"O": 0.4, "Si": 0.0, "Hf": 0.6, "Sr": 0.0, "Ge": 0.0}, "threshold_shift_V": -0.545, "largest_force_left_eV_per_angstrom": 0.09, "dopants": {"Ge": {"effective_coordination_number": 4.79, "oxygen_bond_angstrom": 1.861, "share_of_its_oxygens_on_Si": 0.1, "share_of_its_oxygens_on_Hf": 0.9}, "Sr": {"effective_coordination_number": 5.93, "oxygen_bond_angstrom": 2.586, "share_of_its_oxygens_on_Si": 0.62, "share_of_its_oxygens_on_Hf": 0.45}}, "Si_O_Si_bridges": 43, "oxygens_on_one_Si": 11, "O_O_bonds": 0}, "structure_from_the_learned_potentials": {"cell_angstrom": [10.5, 10.5, 29.0], "elements": "O O O Si O O O Si Si Si O O O O Si O O O O O O O O O O Si Si O O O Si Si O Si O O Si O O O Si Si Si O Si O O Si O O O O O O O O Si O Si O O Si Si O Si O Si Si O Si O O O Hf O O Hf O O Hf O O O Hf O O Hf Hf Hf O O Hf Hf O O O Hf Hf O O O O O O O Hf O Hf Hf Hf O O O O O O O Hf O O Hf O O Hf O Hf O O O Hf Hf O Hf O O O O O O O O Hf Hf O Sr O O Sr Sr O O O Sr Ge O Sr O Ge O O O Sr", "tags": "100111011010110110000010100110101110001000001010011100100010110000110111221221111112122221112211212222122111121212221111221121111111212112222121111111111111111111", "positions_angstrom": [[6.236, 7.273, 14.177], [8.244, 7.063, 5.108], [1.873, 1.411, 6.927], [4.131, 4.76, 11.872], [3.064, 5.936, 12.449], [2.354, 6.374, 10.112], [1.326, 9.439, 7.196], [6.644, 6.482, 10.765], [9.676, 2.566, 9.536], [7.905, 9.722, 8.404], [7.177, 9.172, 12.438], [9.821, 8.393, 6.386], [5.985, 7.916, 10.611], [4.346, 3.917, 13.197], [4.308, 3.884, 6.316], [0.347, 2.355, 10.638], [5.958, 2.968, 9.897], [9.495, 9.501, 8.733], [7.973, 9.884, 5.193], [5.726, 4.216, 5.593], [7.394, 2.097, 5.46], [3.8, 10.243, 7.422], [0.889, 2.598, 13.152], [7.485, 3.846, 7.51], [7.427, 5.859, 9.425], [7.238, 3.66, 5.897], [0.405, 1.994, 6.677], [10.329, 0.312, 12.403], [7.558, 3.267, 12.101], [1.698, 5.361, 7.663], [3.902, 1.102, 16.492], [2.68, 9.256, 8.044], [3.634, 3.972, 10.519], [2.952, 9.83, 11.118], [8.334, 1.849, 10.012], [7.784, 0.582, 7.523], [1.443, 4.853, 6.133], [3.001, 4.612, 5.622], [5.547, 5.468, 11.416], [8.394, 4.509, 5.118], [8.338, 4.94, 8.368], [3.43, 1.327, 7.317], [1.965, 6.646, 8.602], [0.536, 7.417, 8.659], [6.201, 9.658, 11.134], [4.382, 4.26, 7.92], [9.38, 4.194, 9.414], [0.031, 8.687, 7.789], [7.431, 8.528, 7.365], [2.403, 9.67, 9.584], [2.306, 8.489, 11.87], [4.538, 9.772, 11.272], [0.649, 3.451, 6.04], [0.347, 5.81, 5.329], [7.191, 9.786, 9.788], [4.195, 2.248, 6.229], [9.213, 5.822, 5.644], [9.158, 5.789, 7.271], [7.022, 2.235, 10.973], [9.852, 1.128, 5.796], [0.515, 9.07, 15.831], [0.86, 1.486, 11.988], [8.248, 0.815, 5.969], [3.086, 7.684, 7.984], [8.273, 8.459, 5.95], [10.147, 2.132, 8.072], [2.008, 6.876, 11.627], [4.489, 3.291, 9.301], [3.798, 1.894, 8.789], [7.432, 7.782, 13.274], [0.483, 6.637, 12.01], [6.4, 0.837, 11.476], [9.141, 1.021, 21.616], [5.218, 9.858, 22.317], [5.102, 3.822, 17.901], [3.944, 2.715, 23.514], [5.417, 6.178, 22.004], [7.84, 9.434, 19.455], [9.438, 7.88, 21.171], [3.756, 4.083, 19.374], [9.932, 5.813, 19.816], [2.471, 10.018, 18.842], [7.036, 4.416, 16.456], [2.837, 7.741, 23.261], [10.338, 9.938, 19.649], [1.049, 4.391, 21.821], [5.311, 2.645, 21.974], [7.771, 0.978, 23.152], [0.38, 6.388, 21.804], [4.951, 2.497, 19.969], [7.709, 2.392, 18.739], [9.014, 0.611, 18.736], [2.597, 4.394, 23.124], [3.398, 9.696, 23.709], [8.949, 3.811, 21.366], [7.086, 6.986, 20.953], [10.479, 2.589, 22.081], [3.759, 0.874, 19.601], [6.016, 8.127, 22.806], [6.866, 5.966, 23.502], [3.803, 4.298, 21.478], [6.331, 4.364, 21.597], [4.561, 5.786, 15.981], [8.731, 9.5, 23.115], [1.143, 8.336, 22.351], [0.859, 6.209, 18.248], [9.899, 4.336, 17.681], [6.206, 9.466, 18.25], [8.748, 4.016, 19.386], [7.992, 7.6, 22.676], [1.939, 7.94, 17.78], [9.14, 2.648, 23.634], [2.433, 2.384, 19.468], [1.466, 2.724, 23.686], [1.567, 6.15, 23.565], [1.121, 0.732, 22.146], [4.842, 0.73, 17.846], [8.333, 7.269, 19.326], [0.331, 0.651, 17.413], [4.483, 6.086, 19.291], [10.228, 9.828, 21.553], [3.871, 7.768, 21.603], [8.378, 2.451, 15.8], [6.595, 2.471, 16.994], [6.155, 0.035, 23.892], [5.8, 5.758, 17.488], [4.931, 9.562, 20.007], [0.476, 3.083, 15.884], [7.451, 5.416, 18.929], [3.433, 7.972, 19.337], [1.061, 2.706, 17.893], [4.568, 8.318, 17.683], [7.903, 4.292, 22.999], [7.468, 0.318, 17.301], [6.434, 0.917, 21.588], [1.796, 6.794, 20.031], [2.057, 4.548, 18.218], [6.665, 2.731, 23.482], [9.296, 6.024, 23.012], [3.821, 0.919, 21.638], [4.022, 6.006, 23.523], [10.04, 7.264, 15.617], [2.696, 1.115, 23.285], [10.201, 2.354, 19.433], [9.759, 4.484, 12.246], [9.209, 5.25, 14.845], [1.07, 6.149, 16.026], [2.696, 4.166, 15.048], [6.482, 4.685, 13.987], [5.116, 1.754, 15.641], [9.63, 7.244, 17.579], [6.947, 7.617, 17.808], [10.164, 0.896, 14.818], [9.38, 3.92, 15.974], [7.786, 6.636, 12.021], [9.716, 8.765, 11.482], [2.291, 0.7, 11.683], [1.544, 9.673, 17.239], [3.003, 10.249, 16.118], [8.882, 7.979, 14.012], [2.785, 2.215, 16.806], [4.066, 7.925, 15.247]]}, "structure_after_r2SCAN": {"cell_angstrom": [10.5, 10.5, 29.0], "elements": "O O O Si O O O Si Si Si O O O O Si O O O O O O O O O O Si Si O O O Si Si O Si O O Si O O O Si Si Si O Si O O Si O O O O O O O O Si O Si O O Si Si O Si O Si Si O Si O O O Hf O O Hf O O Hf O O O Hf O O Hf Hf Hf O O Hf Hf O O O Hf Hf O O O O O O O Hf O Hf Hf Hf O O O O O O O Hf O O Hf O O Hf O Hf O O O Hf Hf O Hf O O O O O O O O Hf Hf O Sr O O Sr Sr O O O Sr Ge O Sr O Ge O O O Sr", "tags": "100111011010110110000010100110101110001000001010011100100010110000110111221221111112122221112211212222122111121212221111221121111111212112222121111111111111111111", "positions_angstrom": [[6.222, 7.086, 13.972], [8.244, 7.063, 5.108], [1.873, 1.411, 6.927], [4.165, 4.731, 11.751], [3.192, 5.953, 12.41], [2.265, 6.357, 10.133], [1.326, 9.439, 7.196], [6.644, 6.479, 10.674], [9.625, 2.524, 9.51], [7.905, 9.722, 8.404], [7.196, 9.131, 12.406], [9.821, 8.393, 6.386], [5.941, 7.896, 10.588], [4.395, 3.746, 12.95], [4.308, 3.884, 6.316], [0.288, 2.251, 10.583], [5.93, 2.946, 9.873], [9.495, 9.501, 8.733], [7.973, 9.884, 5.193], [5.726, 4.216, 5.593], [7.394, 2.097, 5.46], [3.8, 10.243, 7.422], [1.112, 2.746, 12.886], [7.485, 3.846, 7.51], [7.409, 5.893, 9.33], [7.238, 3.66, 5.897], [0.405, 1.994, 6.677], [10.375, 0.297, 12.375], [7.626, 3.216, 11.961], [1.698, 5.361, 7.663], [3.939, 0.405, 15.956], [2.68, 9.256, 8.044], [3.579, 4.027, 10.404], [2.966, 9.804, 11.105], [8.276, 1.778, 9.895], [7.784, 0.582, 7.523], [1.443, 4.853, 6.133], [3.001, 4.612, 5.622], [5.579, 5.422, 11.292], [8.394, 4.509, 5.118], [8.338, 4.94, 8.368], [3.43, 1.327, 7.317], [1.965, 6.646, 8.602], [0.536, 7.417, 8.659], [6.198, 9.627, 11.121], [4.382, 4.26, 7.92], [9.347, 4.166, 9.421], [0.031, 8.687, 7.789], [7.431, 8.528, 7.365], [2.39, 9.651, 9.581], [2.313, 8.466, 11.851], [4.542, 9.752, 11.251], [0.649, 3.451, 6.04], [0.347, 5.81, 5.329], [7.195, 9.731, 9.782], [4.195, 2.248, 6.229], [9.213, 5.822, 5.644], [9.158, 5.789, 7.271], [7.012, 2.184, 10.896], [9.852, 1.128, 5.796], [0.644, 8.392, 15.365], [0.908, 1.473, 11.949], [8.248, 0.815, 5.969], [3.086, 7.684, 7.984], [8.273, 8.459, 5.95], [10.147, 2.132, 8.072], [2.04, 6.851, 11.668], [4.478, 3.289, 9.27], [3.798, 1.894, 8.789], [7.425, 7.678, 13.147], [0.558, 6.591, 12.21], [6.399, 0.804, 11.444], [9.182, 0.295, 21.071], [5.258, 9.132, 21.772], [5.161, 3.183, 17.351], [3.984, 1.989, 22.969], [5.457, 5.452, 21.459], [7.847, 8.786, 19.006], [9.486, 7.168, 20.639], [3.796, 3.353, 18.82], [9.993, 5.104, 19.319], [2.541, 9.289, 18.348], [7.262, 3.814, 16.106], [2.877, 7.015, 22.715], [10.377, 9.174, 19.109], [1.09, 3.665, 21.276], [5.351, 1.919, 21.429], [7.811, 0.252, 22.607], [0.42, 5.661, 21.259], [5.01, 1.784, 19.411], [7.746, 1.696, 18.194], [9.044, -0.085, 18.297], [2.637, 3.668, 22.578], [3.438, 8.97, 23.164], [8.988, 3.086, 20.832], [7.126, 6.295, 20.418], [10.519, 1.863, 21.536], [3.819, 0.172, 19.064], [6.057, 7.4, 22.26], [6.906, 5.24, 22.956], [3.844, 3.572, 20.933], [6.372, 3.638, 21.052], [4.764, 5.16, 15.533], [8.771, 8.773, 22.569], [1.183, 7.61, 21.806], [0.94, 5.486, 17.731], [9.933, 3.71, 17.205], [6.299, 8.761, 17.726], [8.773, 3.324, 18.859], [8.032, 6.874, 22.13], [2.046, 7.22, 17.287], [9.18, 1.922, 23.088], [2.489, 1.654, 18.895], [1.506, 1.998, 23.141], [1.608, 5.424, 23.02], [1.161, 0.006, 21.6], [4.912, 0.027, 17.302], [8.438, 6.574, 18.83], [0.369, -0.069, 16.956], [4.558, 5.357, 18.854], [10.269, 9.102, 21.007], [3.911, 7.042, 21.057], [8.168, 1.835, 15.182], [6.579, 1.819, 16.479], [6.195, -0.691, 23.346], [5.847, 5.223, 17.125], [4.982, 8.854, 19.477], [0.205, 2.276, 15.449], [7.503, 4.766, 18.486], [3.492, 7.263, 18.853], [1.037, 1.994, 17.325], [4.71, 7.469, 17.24], [7.944, 3.566, 22.454], [7.621, -0.419, 16.763], [6.474, 0.191, 21.042], [1.873, 6.031, 19.517], [2.12, 3.819, 17.622], [6.705, 2.005, 22.937], [9.336, 5.298, 22.466], [3.861, 0.193, 21.093], [4.062, 5.28, 22.978], [10.149, 6.624, 15.138], [2.737, 0.388, 22.74], [10.245, 1.668, 18.938], [9.878, 4.346, 12.098], [9.205, 4.747, 14.476], [1.197, 5.503, 15.515], [2.675, 3.522, 14.665], [6.531, 4.479, 13.76], [5.134, 1.09, 15.118], [9.749, 6.568, 17.086], [7.117, 6.962, 17.291], [9.631, -0.047, 14.665], [9.167, 3.306, 15.55], [7.834, 6.625, 11.854], [9.766, 8.712, 11.401], [2.326, 0.676, 11.649], [1.625, 8.982, 16.76], [3.092, 9.514, 15.66], [8.875, 7.848, 13.885], [2.771, 1.477, 16.249], [3.888, 7.199, 14.834]]}, "run_times": ["melt and quench of 2 cells with the learned potential PET-MAD, 64 runs (162 atoms): 2,434 to 6,188 s each on 4 vCPUs (AMD EPYC, Intel Xeon).", "r²SCAN relaxation, 128 runs (162 atoms): 106 to 1,242 s each on 16 vCPUs (AMD EPYC, Intel Xeon).", "HSE06 single point, 4 runs (162 atoms): 413 to 866 s each on 16 vCPUs (AMD EPYC, Intel Xeon)."]}